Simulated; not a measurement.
{"material": "Sn(100) on ZrO₂(−111) (baddeleyite structure)", "family": "metal films on oxides and halides", "design": {"metal": "Sn(100)", "substrate": "ZrO2(-111)"}, "interface": "Sn(100) on ZrO₂(−111) (baddeleyite structure)", "metal_structure": "β-tin", "model": "A clean film on a clean face, at 0 K. It is strained to a common cell with at least six of its atoms to a layer, and never to a smaller one or a multiple of that, even where the two lattices match, so it usually meets the face at many different sites. The work of adhesion is the work to part them, or twice the metal's surface energy if that is less. The contact angle follows from it by the Young–Dupré equation.", "method": "r²SCAN+rVV10 with PAW at 450 eV, in the DFT code. The learned potential PET-MAD searched for the face's reconstruction and the film's placing, and DFT relaxed the lowest that it found, with the ceramic's lower half held and the film's outer layers rigid. There is no dipole correction. Each material's crystal and surface energy, and an insulator's band edges, were calculated once beforehand, and aren't among this design's timed runs.", "check_against_measurements": {"summary": "The work of adhesion was compared with published wetting, mostly read at second hand (Harding 1970, Ogino 1973, Li 1992, Gladkikh 2015, and others). Nearly all is of liquid drops, whose works were divided by 0.78, the median ratio of the liquids' measured tensions to the calculated surface energies. On 46 pairs, changes were 0.73 J/m² off, against 0.84 for predicting none, but changes of substrate alone were no better than predicting none, and Fe, Co and Ni on silica came out about 1 J/m² too low. So the least change is supported only for a change of metal. A single contact angle, fitted to all pairs, does better, at 0.60. Pairs that reacted in the laboratory were left out, though some are allowed here, such as Ti on MgO. The angle was not scored, and the height and the barrier are unchecked. Three pairs that were found later, on Y₂O₃ and BaTiO₃, were missed by 0.4 to 0.6 J/m², and leave those figures nearly as they are. Only 16 of the listed crystals were compared, so the rest are unchecked, as are films of Sb, Bi and compounds.", "properties": {"work of adhesion": {"bar": "missed, with an error in a change of 0.73 J/m² where at most 0.45 was allowed, and 73% of signs right where 80% were needed", "least_change_taken_as_resolved": "0.8 J/m²"}}, "failed": {"a work of adhesion's change between two substrates": "an error in a change of 0.68 J/m², against a bar of 0.45 and 0.60 for predicting no change"}}, "caution": "Some of these results are doubtful; see the notes after them.", "work_of_adhesion_J_per_m2": 0.66, "work_to_part_J_per_m2": 0.66, "work_to_part_before_sides_relax_J_per_m2": 0.96, "work_to_part_by_PET_MAD_J_per_m2": 0.25, "given_back_as_sides_relax_J_per_m2": {"film": 0.11, "ceramic": 0.19}, "contact_angle_degrees": 84, "metal_surface_energy_J_per_m2": 0.59, "ceramic_surface_energy_mean_of_both_faces_J_per_m2": 1.38, "first_layer_above_highest_ceramic_atom_angstrom": 2.37, "first_layer_to_nearest_ceramic_atom": {"Sn–O": {"least_angstrom": 2.12, "mean_angstrom": 3.23, "film_atoms": 10, "film_atoms_near_the_least": 2, "near_means_within_angstrom": 0.35}, "Sn–Zr": {"least_angstrom": 3.24, "mean_angstrom": 3.79, "film_atoms": 10, "film_atoms_near_the_least": 3, "near_means_within_angstrom": 0.35}}, "in_the_top_angstrom_of_a_cell_of_the_bare_face": "4 O and 1 Zr", "area_angstrom2": 88.7, "film_principal_strains": [0.0199, -0.0604], "angle_as_laid_between_film_shortest_in_plane_bond_and_face_shortest_repeat_degrees": 12.2, "k_mesh": [4, 2, 1], "electron_barrier_with_HSE06_edges_eV": 1.29, "ceramic_HSE06_gap_on_its_mesh_eV": 5.23, "barrier_range_over_the_middle_atoms_eV": 0.73, "barrier_definition": "The bulk's HSE06 conduction edge, lined up on the electrostatic potential at the slab's middle atoms, less the slab's r²SCAN+rVV10 Fermi level. The range is the span of those atoms' line-ups. That span is between single sites of a thin, relaxed slab, and isn't the mean's error. In 173 test designs the innermost atoms alone moved the mean by at most about 0.25 eV.", "bulk_HSE06_and_r2SCAN_edges_seconds_on_16_CPUs": 103, "crystals": ["ZrO₂ is indexed in P21/c, with a = 5.131 Å, b = 5.232 Å, c = 5.290 Å, β = 99.2°, as DFT relaxed it."], "structure_relaxed_by_PET_MAD": {"cell_angstrom": [[6.755, 0.0, 0.0], [-0.245, 13.131, 0.0], [0.0, 0.0, 31.61]], "elements": ["O", "O", "O", "O", "O", "O", "Zr", "Zr", "O", "O", "Zr", "Zr", "Zr", "Zr", "O", "O", "Zr", "Zr", "O", "O", "O", "O", "O", "O", "O", "O", "O", "O", "O", "O", "Zr", "Zr", "O", "O", "Zr", "Zr", "Zr", "Zr", "O", "O", "Zr", "Zr", "O", "O", "O", "O", "O", "O", "O", "O", "O", "O", "O", "O", "Zr", "Zr", "O", "O", "Zr", "Zr", "Zr", "Zr", "O", "O", "Zr", "Zr", "O", "O", "O", "O", "O", "O", "Sn", "Sn", "Sn", "Sn", "Sn", "Sn", "Sn", "Sn", "Sn", "Sn", "Sn", "Sn", "Sn", "Sn", "Sn", "Sn", "Sn", "Sn", "Sn", "Sn", "Sn", "Sn", "Sn", "Sn", "Sn", "Sn", "Sn", "Sn", "Sn", "Sn", "Sn", "Sn", "Sn", "Sn", "Sn", "Sn", "Sn", "Sn", "Sn", "Sn"], "positions_angstrom": [[1.728, 1.572, 5.5], [4.982, 8.137, 5.5], [4.702, 2.448, 5.938], [1.202, 9.013, 5.938], [3.224, 5.801, 6.017], [6.479, 12.367, 6.017], [6.711, 1.498, 6.373], [3.211, 8.064, 6.373], [0.113, 3.634, 6.358], [3.368, 10.199, 6.358], [4.855, 4.407, 6.643], [1.355, 10.973, 6.643], [1.436, 5.115, 6.913], [4.691, 11.681, 6.913], [6.225, 6.0, 6.698], [2.725, 12.566, 6.698], [3.099, 1.501, 6.938], [6.354, 8.067, 6.938], [2.896, 3.671, 7.44], [6.15, 10.236, 7.44], [5.1, 0.525, 7.634], [1.6, 7.091, 7.634], [1.13, 1.45, 7.989], [4.385, 8.015, 7.989], [5.102, 4.09, 8.623], [1.602, 10.656, 8.623], [1.15, 4.805, 9.0], [4.405, 11.371, 9.0], [3.37, 1.708, 9.226], [-0.13, 8.273, 9.226], [3.125, 3.917, 9.546], [6.38, 10.483, 9.546], [3.343, 5.962, 9.634], [-0.157, 12.528, 9.634], [4.875, 0.29, 9.808], [1.375, 6.855, 9.808], [1.389, 0.954, 9.969], [4.644, 7.52, 9.969], [6.182, 1.863, 10.151], [2.678, 8.424, 10.16], [6.367, 3.901, 10.236], [2.881, 10.462, 10.24], [6.171, 6.103, 10.578], [2.685, 12.678, 10.584], [1.615, 3.004, 10.801], [4.872, 9.57, 10.811], [4.414, 3.728, 11.196], [0.935, 10.342, 11.172], [1.636, 6.338, 11.827], [4.889, 13.0, 11.865], [1.17, 0.708, 12.143], [4.427, 7.269, 12.155], [6.626, 4.158, 12.383], [3.14, 10.745, 12.39], [6.366, 6.338, 12.749], [2.848, 12.902, 12.757], [3.282, 1.804, 13.126], [6.566, 8.386, 12.977], [1.337, 2.72, 12.855], [4.584, 9.273, 12.91], [4.668, 3.398, 13.197], [1.158, 9.978, 13.15], [2.627, 4.205, 13.44], [5.9, 10.783, 13.427], [2.866, 6.335, 13.396], [6.101, 12.902, 13.437], [6.308, 1.976, 13.753], [2.692, 8.526, 13.6], [4.821, 5.397, 13.797], [1.308, 12.002, 13.838], [0.994, 6.292, 14.351], [4.217, 12.745, 14.377], [7.402, 7.012, 16.284], [7.225, 4.333, 17.715], [4.748, 8.334, 16.227], [10.414, 12.266, 16.331], [9.02, 14.605, 17.458], [8.748, 9.763, 16.622], [10.038, 6.033, 17.342], [6.164, 11.018, 17.366], [6.136, 14.154, 17.315], [4.268, 16.582, 16.641], [9.654, 6.788, 20.186], [4.44, 4.078, 19.822], [8.454, 9.423, 19.52], [7.015, 11.943, 20.196], [5.615, 14.598, 20.192], [6.731, 6.035, 20.255], [8.076, 16.353, 20.336], [5.398, 8.418, 19.138], [10.972, 10.87, 20.384], [9.527, 13.613, 20.171], [6.387, 6.768, 23.176], [7.787, 4.142, 23.176], [4.987, 9.394, 23.176], [10.341, 12.021, 23.176], [8.941, 14.647, 23.176], [8.714, 8.738, 23.176], [10.114, 6.112, 23.176], [7.314, 11.364, 23.176], [5.914, 13.99, 23.176], [4.514, 16.617, 23.176], [9.764, 6.768, 26.11], [4.409, 4.142, 26.11], [8.364, 9.394, 26.11], [6.964, 12.021, 26.11], [5.564, 14.647, 26.11], [6.737, 6.112, 26.11], [7.892, 16.617, 26.11], [5.337, 8.738, 26.11], [10.691, 11.364, 26.11], [9.291, 13.99, 26.11]]}, "structure_relaxed_by_DFT": {"cell_angstrom": [[6.755, 0.0, 0.0], [-0.245, 13.131, 0.0], [0.0, 0.0, 31.61]], "elements": ["O", "O", "O", "O", "O", "O", "Zr", "Zr", "O", "O", "Zr", "Zr", "Zr", "Zr", "O", "O", "Zr", "Zr", "O", "O", "O", "O", "O", "O", "O", "O", "O", "O", "O", "O", "Zr", "Zr", "O", "O", "Zr", "Zr", "Zr", "Zr", "O", "O", "Zr", "Zr", "O", "O", "O", "O", "O", "O", "O", "O", "O", "O", "O", "O", "Zr", "Zr", "O", "O", "Zr", "Zr", "Zr", "Zr", "O", "O", "Zr", "Zr", "O", "O", "O", "O", "O", "O", "Sn", "Sn", "Sn", "Sn", "Sn", "Sn", "Sn", "Sn", "Sn", "Sn", "Sn", "Sn", "Sn", "Sn", "Sn", "Sn", "Sn", "Sn", "Sn", "Sn", "Sn", "Sn", "Sn", "Sn", "Sn", "Sn", "Sn", "Sn", "Sn", "Sn", "Sn", "Sn", "Sn", "Sn", "Sn", "Sn", "Sn", "Sn", "Sn", "Sn"], "positions_angstrom": [[1.728, 1.572, 5.5], [4.982, 8.137, 5.5], [4.702, 2.448, 5.938], [1.202, 9.013, 5.938], [3.224, 5.801, 6.017], [6.479, 12.367, 6.017], [6.711, 1.498, 6.373], [3.211, 8.064, 6.373], [0.113, 3.634, 6.358], [3.368, 10.199, 6.358], [4.855, 4.407, 6.643], [1.355, 10.973, 6.643], [1.436, 5.115, 6.913], [4.691, 11.681, 6.913], [6.225, 6.0, 6.698], [2.725, 12.566, 6.698], [3.099, 1.501, 6.938], [6.354, 8.067, 6.938], [2.896, 3.671, 7.44], [6.15, 10.236, 7.44], [5.1, 0.525, 7.634], [1.6, 7.091, 7.634], [1.13, 1.45, 7.989], [4.385, 8.015, 7.989], [5.102, 4.09, 8.623], [1.602, 10.656, 8.623], [1.15, 4.805, 9.0], [4.405, 11.371, 9.0], [3.37, 1.708, 9.226], [-0.13, 8.273, 9.226], [3.125, 3.917, 9.546], [6.38, 10.483, 9.546], [3.343, 5.962, 9.634], [-0.157, 12.528, 9.634], [4.875, 0.29, 9.808], [1.375, 6.855, 9.808], [1.389, 0.954, 9.969], [4.644, 7.52, 9.969], [6.176, 1.863, 10.128], [2.667, 8.425, 10.138], [6.362, 3.897, 10.254], [2.883, 10.459, 10.247], [6.161, 6.1, 10.549], [2.678, 12.672, 10.556], [1.609, 3.002, 10.793], [4.864, 9.571, 10.776], [4.41, 3.741, 11.164], [0.931, 10.349, 11.147], [1.632, 6.294, 11.785], [4.891, 12.963, 11.822], [1.163, 0.704, 12.123], [4.414, 7.273, 12.124], [6.617, 4.135, 12.374], [3.134, 10.721, 12.37], [6.362, 6.332, 12.731], [2.857, 12.89, 12.739], [3.299, 1.8, 13.037], [6.573, 8.386, 12.874], [1.341, 2.71, 12.881], [4.584, 9.262, 12.922], [4.673, 3.382, 13.208], [1.16, 9.958, 13.139], [2.625, 4.191, 13.453], [5.904, 10.764, 13.412], [2.867, 6.319, 13.365], [6.108, 12.884, 13.414], [6.286, 1.949, 13.716], [2.665, 8.497, 13.553], [4.808, 5.401, 13.744], [1.308, 11.988, 13.805], [0.966, 6.303, 14.29], [4.205, 12.718, 14.312], [7.389, 7.09, 16.227], [7.484, 4.285, 17.195], [4.745, 8.399, 16.083], [10.326, 12.293, 16.306], [8.882, 14.752, 16.884], [8.819, 9.701, 16.517], [10.116, 5.969, 17.006], [6.148, 10.965, 17.08], [6.052, 14.011, 17.018], [4.48, 16.537, 16.45], [9.707, 6.752, 19.815], [4.455, 4.045, 19.445], [8.382, 9.372, 19.392], [7.005, 11.968, 19.813], [5.601, 14.586, 19.829], [6.791, 5.898, 19.815], [8.054, 16.347, 19.879], [5.416, 8.402, 19.072], [10.904, 11.034, 19.802], [9.453, 13.684, 19.62], [6.422, 6.712, 22.74], [7.822, 4.086, 22.74], [5.022, 9.338, 22.74], [10.377, 11.965, 22.74], [8.977, 14.591, 22.74], [8.75, 8.682, 22.74], [10.15, 6.056, 22.74], [7.35, 11.308, 22.74], [5.95, 13.934, 22.74], [4.55, 16.561, 22.74], [9.8, 6.712, 25.674], [4.445, 4.086, 25.674], [8.4, 9.338, 25.674], [7.0, 11.965, 25.674], [5.6, 14.591, 25.674], [6.772, 6.056, 25.674], [7.927, 16.561, 25.674], [5.372, 8.682, 25.674], [10.727, 11.308, 25.674], [9.327, 13.935, 25.674]]}, "notes_on_the_results": {"warnings": ["The first layer's atoms have moved sideways against one another by 0.7 Å in rms, so that layer has turned or rearranged under the rest of the film, and the results are for that structure. In PET-MAD this placing takes 0.25 J/m² to part, against a median of 0.23 for all 16."]}, "run_times": ["search of a film's placings with PET-MAD (112 atoms): 97 s on 16 vCPUs (AMD EPYC).", "r²SCAN+rVV10 relaxation of a slab, 5 runs (40 to 112 atoms): 51 to 779 s each on 16 vCPUs (AMD EPYC).", "r²SCAN+rVV10 levels of a slab (112 atoms): 91 s on 16 vCPUs (AMD EPYC)."]}